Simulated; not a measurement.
{"formula": "SnGeTe2", "space_group": "R3m", "property": "point defect", "of": {"defect": "Sn vacancy"}, "method": {"name": "r²SCAN+rVV10 supercell at one k-point, searched from several starting structures in PBEsol, corrected for its size, and set against HSE06's band edges", "program": "VASP 6.6.1, with our DFT code for the band edges and the permittivity, and pydefect 0.10.1 for the correction", "known_error": "This sort of defect wasn't checked systematically, but donors' levels deeper than 0.1 eV were 0.4 eV from measured ones on average, and anion vacancies' 0.6 eV; formation energies were 0.5 eV off for Schottky and Frenkel pairs, nearly all in halides, and a like calculation of neutral oxygen vacancies was 0.8 eV off."}, "notes": ["Charges from +2 to −2 were calculated, in a supercell of 48 atoms whose images lie 12.0 Å apart. There, at one mean-value k-point, away from Γ, VASP relaxed eleven defect structures with PBEsol, and then, with r²SCAN+rVV10, the best at each charge that the defect held. A relaxation stops, often at its first step in the second functional, once it is predicted to gain under 4 meV more in the first or 8 meV in the second, and that gain is counted. One that runs out of steps may have up to 50 meV left. The size correction (after Kumagai and Oba) uses a static permittivity of 23 to 30 by axis.", "At a charge of 0 or above, the vacancy's holes can bond the anions around it in many ways. So further starting structures brought those anions together, or moved one towards the empty site. The most promising new structures, if any, were also relaxed in r²SCAN+rVV10, and count where it finds them clearly lower. A still lower one isn't ruled out.", "The remaining notes are on the crystal's structure and ground state.", "With spin–orbit coupling a gap in r²SCAN+rVV10 is usually too narrow, so it needn't be nearer the real one than the gap without."], "caution": "Some of these results are doubtful; see the notes after them.", "values": {"host_band_gap_eV": 0.28, "stable_charges": [0, -1, -2], "transition_levels": [{"charges": "0/-1", "above_valence_band_eV": 0.01, "below_conduction_band_eV": 0.27, "kind": "shallow acceptor"}, {"charges": "-1/-2", "above_valence_band_eV": 0.03, "below_conduction_band_eV": 0.25, "kind": "shallow acceptor"}], "formation_energy_with_fermi_level_at_valence_band_top_eV": {"0": -0.27, "-1": -0.26, "-2": -0.23}, "formation_energy_with_fermi_level_in_mid_gap_eV": -0.51, "growth_for_these_energies": {"favours_the_defect": "most", "chemical_potentials_from_elements_at_0_K_eV": {"Sn": -0.47}, "in_equilibrium_with": ["the phases into which the crystal would decompose, in its place", "solid GeTe from Alexandria", "solid SnTe from the Materials Project", "solid SnGeTe₃ from Alexandria"]}, "opposite_growth": {"chemical_potentials_from_elements_at_0_K_eV": {"Sn": -0.43}, "in_equilibrium_with": ["the phases into which the crystal would decompose, in its place", "elemental Ge", "solid GeTe from Alexandria", "solid SnTe from the Materials Project"], "adds_to_formation_energy_eV": 0.04}}, "structure": {"cell": {"a": 4.184, "c": 24.708}, "sites": [["Sn", "3a", 0, 0, 0], ["Ge", "3a", 0, 0, 0.1752], ["Te", "3a", 0, 0, 0.5974], ["Te", "3a", 0, 0, 0.7841]], "relaxed_in": "r²SCAN+rVV10", "starting_structure": "a calculated one from the Alexandria database"}, "ground_state": {"method": "r²SCAN+rVV10", "program": "our DFT code", "energy_above_hull_meV_per_atom": 63, "magnetic_order": "none"}, "notes_on_the_results": {"notes": ["Its formation energy is below zero at every Fermi level, so either the crystal takes up this defect in bulk, or a competing phase that would limit it isn't listed.", "Aligned by the mean electrostatic potential, HSE06's valence-band top lies 0.06 eV below r²SCAN+rVV10's, and its conduction-band bottom 0.09 eV above r²SCAN+rVV10's, whose gap is 0.13 eV with the supercell's settings. Spin–orbit coupling is left out, and may narrow that gap by up to a few tenths of an eV. Unless it is said below, a deep level stays put while those edges move, so its depth changes by that edge's shift.", "The level (0/−1) is shallow: no deeper state of its hole was found by a search that began in PBEsol, and a hydrogen-like model with a calculated band mass of 0.4 free-electron masses binds it by under 0.01 eV. The level (−1/−2) is shallow: no deeper state of its hole was found by a search that began in PBEsol, and a hydrogen-like model with a calculated band mass of 0.4 free-electron masses binds it by roughly 0.029 eV.", "At a charge of −2, its 3 nearest Te (at first 2.96 Å away) move about 0.05 Å inwards.", "These energies put the crystal 63 meV per atom above its competing phases of other formulas, so it is taken as level with them, which narrows the chemical potentials' range or fixes them.", "No growth is in equilibrium with so unstable a crystal. Its own atoms' chemical potentials are on average 0.06 eV higher than those that are used, and one element's may be many times that, which would shift the formation energies, but not the levels.", "The remaining notes are on the crystal's structure and ground state.", "Another structure of this formula, one from Alexandria in space group R-3m, lies 27 meV per atom below the crystal.", "In r²SCAN+rVV10, a gap as narrow as this crystal's is often half the real one, or less."]}, "run_times": {"this_property": ["Our DFT code, r²SCAN single point, 2 runs (4 atoms): 3 s (100 k-points) and 6 s (392 k-points) on 4 vCPUs (AMD EPYC).", "Our DFT code, r²SCAN single point with band energies, 6 runs (4 atoms): from 4 s (242 k-points, bands at 9 k-points) to 9 s (242 k-points, bands at 151 k-points) on 4 vCPUs (AMD EPYC), summing to 40 s.", "Our DFT code, HSE06 single point with band energies (4 atoms, 196 k-points, bands at 7 k-points): 1.7 min on 16 vCPUs (AMD EPYC).", "Our DFT code, r²SCAN DFPT Γ-point phonons, permittivity and Born charges with their ground state (4 atoms, 242 k-points, 1,024-point k-mesh for the density and further k-points of its own for the field's response): 35 s on 16 vCPUs (AMD EPYC).", "pydefect, finite-size charge corrections, 6 runs: 2 to 3 s each on 4 vCPUs, summing to 16 s.", "Its runs, timed or not, include those on the perfect crystal, and any on an element, but not those behind its hull of competing phases."]}}